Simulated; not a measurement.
{"formula": "Ta3Fe5B2", "space_group": "P4/mbm", "property": "relaxed structure and formation energy", "method": {"name": "r²SCAN", "program": "dft", "known_error": "On magnetic metals in our tests, it missed measured formation enthalpies by 0.08 eV per atom and volumes by 2% on average. Its competing phases and elements may have used any of our builds. Put on one zero, their energies agreed within 0.13 meV per atom in nine of ten, but about one magnetic run in fifty ended in another state."}, "notes": ["A learned potential took the relaxation's first steps, and DFT finished it. No distortion of lower symmetry was looked for, except any that an order of spins or orbitals brings, so the crystal may be unstable against one.", "The values with spin–orbit coupling rest on a further run, with no atom moved and the spins started along c. All the others leave it out.", "The hull is built from a list of measured and predicted phases of these elements, in the same method. Most of those were relaxed by a learned potential and then loosely by DFT, which in a few left the potential's cell as it was.", "In our tests the cohesive energies of 22 transition metals missed by 0.4 eV per atom on average, and a compound carries its elements' errors in proportion.", "The states at the Fermi level are averaged over about 0.1 eV.", "A label such as Ta1 counts that element's sites, in the structure's order.", "The formation energy is relative to bcc Ta, ferromagnetic bcc Fe and α-rhombohedral B.", "Our list of phases has no other structure of this formula, so none was compared.", "r²SCAN puts the magnetic metals Cr, Fe and Co too low in energy beside many of their compounds, so one that has been made can seem unstable, most of all where that element is among its competing phases. In our tests, the formation energies of CoSb, Co₂P, Zr₂Co, HfCo₂, FeGe, FeSi and Cr₃Si lay about 0.1 to 0.2 eV per atom above measured ones, but those of Pt's alloys with Cr or Fe (CrPt₃, FePt, FePt₃ and Fe₃Pt) lay about as far below.", "r²SCAN can give a metal moments that are too large, or that the real one lacks, and can choose the wrong order."], "caution": "Some of these results are doubtful; see the notes after them.", "structure": {"cell": {"a": 8.687, "c": 3.005}, "sites": [["Ta", "2a", 0, 0, 0], ["Ta", "4g", 0.1753, 0.6753, 0], ["Fe", "2c", 0, 0.5, 0.5], ["Fe", "8j", 0.0697, 0.222, 0.5], ["B", "4g", 0.3814, 0.8814, 0]], "relaxed_in": "r²SCAN", "before_relaxation": {"source": "a calculated one from the Alexandria database", "space_group": "P4/mbm", "cell": {"a": 8.745, "c": 2.992}, "sites": [["Ta", "2a", 0, 0, 0], ["Ta", "4g", 0.175, 0.675, 0], ["Fe", "2c", 0, 0.5, 0.5], ["Fe", "8j", 0.0705, 0.2222, 0.5], ["B", "4g", 0.3809, 0.8809, 0]]}}, "values": {"formation_energy_eV_per_atom": -0.264, "energy_above_hull_meV_per_atom": 120, "cohesive_energy_eV_per_atom": 6.22, "band_gap_eV": 0.0, "states_at_fermi_level_per_eV_per_atom": 0.29, "unenhanced_sommerfeld_coefficient_mJ_per_K2_per_mol_of_atoms": 0.69, "density_g_per_cm3": 12.36, "volume_Å3_per_atom": 11.34, "magnetic_order": "ferrimagnetic", "kind_of_order_is_decided_in_this_method": false, "net_moment_μB_per_formula_unit": 0.37, "formation_energy_with_spin_orbit_eV_per_atom": -0.269, "band_gap_with_spin_orbit_eV": 0.0, "states_at_fermi_level_with_spin_orbit_per_eV_per_atom": 0.29, "dimensions_of_bonding": 3, "is_polar": false, "nearest_neighbours_Å": {"Fe–B": 2.09, "Ta–Fe": 2.52, "Ta–B": 2.53}, "neighbours": {"Ta1": "8 Fe at 2.52 Å and 6 Ta (2 at 3.01 and 4 at 3.21 Å)", "Ta2": "3 B (1 at 2.53 and 2 at 2.60 Å), 10 Fe (2 at 2.63, 4 at 2.71 and 4 at 2.75 Å) and 4 Ta (2 at 3.01 and 2 at 3.21 Å)", "Fe1": "4 B at 2.09 Å, 4 Fe at 2.49 Å and 4 Ta at 2.63 Å", "Fe2": "2 B at 2.09 Å (92° apart), 4 Fe (1 at 2.49, 1 at 2.56 and 2 at 2.86 Å) and 6 Ta (2 at 2.52, 2 at 2.71 and 2 at 2.75 Å)", "B": "6 Fe at 2.09 Å and 3 Ta (1 at 2.53 and 2 at 2.60 Å)"}, "lowest_mixture_of_other_formulas": [{"formula": "Ta2FeB2", "space_group": "P4/mbm", "share_of_atoms": 0.5, "formation_energy_eV_per_atom": -0.717}, {"formula": "TaFe5", "space_group": "F-43m", "share_of_atoms": 0.4, "formation_energy_eV_per_atom": -0.043, "structure_is_from": "Alexandria"}, {"formula": "TaFe2", "space_group": "P6_3/mmc", "share_of_atoms": 0.1, "formation_energy_eV_per_atom": -0.083, "structure_is_from": "the Materials Project"}], "energy_above_that_mixture_meV_per_atom": 120}, "notes_on_the_results": {"notes": ["The relaxed crystal is itself among the listed phases, one built by analogy with a form of Ta₃Ru₅B₂.", "The magnetic order is undecided, since the lowest states are too close to rank with confidence.", "Its electrons could fill whole bands, but these overlap the next by at least 1.27 eV."]}, "run_times": {"relaxation_and_ground_state": ["The learned potential PET-OMat, first guess at the structure, which DFT may not use (20 atoms): 10 s on 4 vCPUs (AMD EPYC).", "r²SCAN single point, 3 runs (20 atoms): from 19 s (224 k-points, light settings) to 35 s (40 k-points, spin-polarised) on 4 vCPUs (Intel Xeon), summing to 74 s.", "r²SCAN single point, 87 runs (spin-polarised): from 8 s to 5.9 min (both of those: 20 atoms, 224 k-points, light settings) on 16 vCPUs, summing to 89 min.", "r²SCAN relaxation, 9 runs (20 atoms, spin-polarised): from 18 s (162 k-points, 5 steps) to 85 s (162 k-points, 6 steps) on 16 vCPUs, summing to 6.2 min.", "r²SCAN single point, 11 runs (spin-polarised, light settings): from 32 s (20 atoms, 162 k-points) to 5.3 min (20 atoms, 224 k-points) on 16 vCPUs, summing to 33 min.", "r²SCAN single point, 6 runs (spin-polarised, light settings): from 4.0 min (20 atoms, 224 k-points) to 20 min (40 atoms, 128 k-points) on 32 vCPUs, summing to 62 min.", "r²SCAN single point, with its SCF unconverged (40 atoms, 128 k-points, spin-polarised, light settings): 13 min on 16 vCPUs (Intel Xeon).", "r²SCAN single point with band energies (20 atoms, 400 k-points, bands at 136 k-points, spin-polarised): 39 s on 16 vCPUs (AMD EPYC).", "r²SCAN single point with density of states (20 atoms, 108 k-points, 864-point k-mesh for the density of states, spin-polarised): 22 s on 16 vCPUs (AMD EPYC).", "r²SCAN+SOC single point with density of states (20 atoms, 108 k-points, 864-point k-mesh for the density of states): 77 s on 16 vCPUs (AMD EPYC).", "Together these used 71 vCPU-hours."]}}